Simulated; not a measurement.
{"formula": "Ag2InAl", "space_group": "Pmm2", "property": "Bader charges", "method": {"name": "r²SCAN, with Bader's analysis of the density", "program": "our DFT code", "known_error": "In our tests on over 100 crystals, our DFT code's and VASP's mean charges of an element differed by 0.01 e in the median, and by about 0.3 e at most, in perchlorates, where our DFT code's match a calculation with all the electrons."}, "notes": ["Sites are numbered by element in the order of the structure's list, and are given only where an element's atoms differ by 0.05 e or more.", "A Bader charge is not an oxidation state: in a salt it's usually smaller, and in an alloy it also counts how the atoms share the space.", "Our own script averages the atoms' charges, and gives any maximum of the density on a bond between two like atoms of a non-metal or metalloid to those atoms.", "Electrons between the atoms, as in an electride, count as an atom's unless the density has a maximum there."], "values": {"mean_charges_e": {"Ag": -0.41, "In": 0.12, "Al": 0.71}, "charges_of_unlike_sites_e": {"Ag1": -0.47, "Ag2": -0.36}, "mean_basin_volumes_Å3": {"Ag": 19.7, "In": 20.1, "Al": 14.2}}, "structure": {"cell": {"a": 3.243, "b": 4.015, "c": 5.669}, "sites": [["Ag", "1a", 0, 0, 0], ["Ag", "1d", 0.5, 0.5, 0.2607], ["In", "1a", 0, 0, 0.5049], ["Al", "1d", 0.5, 0.5, 0.784]], "relaxed_in": "r²SCAN", "starting_structure": "a calculated one from the Alexandria database"}, "ground_state": {"method": "r²SCAN", "program": "our DFT code", "energy_above_hull_meV_per_atom": 78, "magnetic_order": "none"}, "run_times": {"this_property": ["Our DFT code, r²SCAN single point with Bader charges (4 atoms, 2,880 k-points): 48 s on 4 vCPUs (AMD EPYC)."]}}